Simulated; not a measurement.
{"formula": "NH4K5Zn4Sn5S17", "space_group": "I-4m2", "property": "infrared spectrum", "method": {"name": "r²SCAN+rVV10, from the harmonic vibrations at Γ and the Born charges, with the response to a field in r²SCAN", "program": "dft", "known_error": "In our tests of r²SCAN on 200 measured infrared and Raman lines of 41 crystals, half of the frequencies were within 1.6% and nine in ten within 7%, soft ones worst, but no intensity was compared with a measurement."}, "notes": ["By symmetry, the optical modes are 14A1 + 9B1, seen in Raman spectra alone; 18B2 + 27E, seen in both Raman and infrared spectra; and 10A2, seen in neither.", "Only a few kinds of bond are examined in naming a mode's motion, so it may also stretch others.", "The lines are at their harmonic, transverse frequencies, and a negative one is imaginary. Stability away from Γ wasn't calculated. Intensities are areas, averaged over directions and for a mole of the formula as it's written. A relative one has the largest as 100, and is null where symmetry forbids the line. Brackets give the direction of the field that is absorbed. Only the main shares of the kinetic energy are given.", "Harmonic stretches of bonds to H lie several per cent above the real ones.", "The values leave out spin–orbit coupling.", "The remaining notes are on the crystal's structure and ground state.", "The gap in r²SCAN+rVV10 is typically 20 to 30% too narrow, by our tests."], "caution": "Some of these results are doubtful; see the notes after them.", "values": {"infrared_active_lines": 45, "strongest_line_cm-1": null, "as_calculated_for_the_unstable_structure": {"strongest_line_cm-1": 274, "its_intensity_km_per_mol": 1554, "total_intensity_km_per_mol": 11316, "highest_polar_longitudinal_frequency_cm-1": 3437, "lines": [{"frequency_cm-1": -65, "symmetry": "A2", "relative_intensity": null, "raman_active": false, "kinetic_energy": "H 90%", "motion": "turns NH₄ groups"}, {"frequency_cm-1": -47, "symmetry": "B2 (∥ c)", "relative_intensity": 20, "raman_active": true, "kinetic_energy": "N 71%, H 22%", "motion": "shifts NH₄ groups"}, {"frequency_cm-1": -30, "symmetry": "E (⊥ c)", "relative_intensity": 17, "raman_active": true, "kinetic_energy": "N 58%, H 31%", "motion": "shifts NH₄ groups"}, {"frequency_cm-1": -24, "symmetry": "A2", "relative_intensity": null, "raman_active": false, "kinetic_energy": "S 48%, K 20%, Sn 18%"}, {"frequency_cm-1": 42, "symmetry": "E (⊥ c)", "relative_intensity": 0, "raman_active": true, "kinetic_energy": "Sn 53%, S 31%"}, {"frequency_cm-1": 55, "symmetry": "B2 (∥ c)", "relative_intensity": 2, "raman_active": true, "kinetic_energy": "Sn 62%, S 27%"}, {"frequency_cm-1": 63, "symmetry": "E (⊥ c)", "relative_intensity": 3, "raman_active": true, "kinetic_energy": "S 42%, K 38%"}, {"frequency_cm-1": 69, "symmetry": "A1", "relative_intensity": null, "raman_active": true, "kinetic_energy": "Sn 66%, S 29%"}, {"frequency_cm-1": 70, "symmetry": "E (⊥ c)", "relative_intensity": 1, "raman_active": true, "kinetic_energy": "Sn 48%, S 28%"}, {"frequency_cm-1": 72, "symmetry": "A2", "relative_intensity": null, "raman_active": false, "kinetic_energy": "S 62%, K 31%"}, {"frequency_cm-1": 74, "symmetry": "B1", "relative_intensity": null, "raman_active": true, "kinetic_energy": "Sn 59%, S 32%"}, {"frequency_cm-1": 74, "symmetry": "B2 (∥ c)", "relative_intensity": 1, "raman_active": true, "kinetic_energy": "K 83%"}, {"frequency_cm-1": 77, "symmetry": "A2", "relative_intensity": null, "raman_active": false, "kinetic_energy": "S 38%, K 30%, Sn 29%"}, {"frequency_cm-1": 80, "symmetry": "E (⊥ c)", "relative_intensity": 2, "raman_active": true, "kinetic_energy": "S 46%, Sn 24%, K 22%"}, {"frequency_cm-1": 84, "symmetry": "B2 (∥ c)", "relative_intensity": 0, "raman_active": true, "kinetic_energy": "Sn 39%, Zn 29%, S 21%"}, {"frequency_cm-1": 88, "symmetry": "E (⊥ c)", "relative_intensity": 3, "raman_active": true, "kinetic_energy": "Zn 36%, K 34%, S 23%"}, {"frequency_cm-1": 90, "symmetry": "B1", "relative_intensity": null, "raman_active": true, "kinetic_energy": "S 92%"}, {"frequency_cm-1": 93, "symmetry": "B2 (∥ c)", "relative_intensity": 0, "raman_active": true, "kinetic_energy": "Zn 39%, Sn 29%, S 23%"}, {"frequency_cm-1": 94, "symmetry": "A2", "relative_intensity": null, "raman_active": false, "kinetic_energy": "S 46%, K 40%"}, {"frequency_cm-1": 95, "symmetry": "E (⊥ c)", "relative_intensity": 1, "raman_active": true, "kinetic_energy": "K 37%, Zn 22%, S 21%"}, {"frequency_cm-1": 96, "symmetry": "A1", "relative_intensity": null, "raman_active": true, "kinetic_energy": "Zn 50%, S 25%, K 22%"}, {"frequency_cm-1": 99, "symmetry": "A2", "relative_intensity": null, "raman_active": false, "kinetic_energy": "Zn 42%, S 34%, K 23%"}, {"frequency_cm-1": 102, "symmetry": "E (⊥ c)", "relative_intensity": 2, "raman_active": true, "kinetic_energy": "K 38%, S 25%, Zn 21%"}, {"frequency_cm-1": 105, "symmetry": "B1", "relative_intensity": null, "raman_active": true, "kinetic_energy": "S 74%, Zn 21%"}, {"frequency_cm-1": 107, "symmetry": "E (⊥ c)", "relative_intensity": 2, "raman_active": true, "kinetic_energy": "K 28%, Zn 27%, S 26%"}, {"frequency_cm-1": 113, "symmetry": "B2 (∥ c)", "relative_intensity": 5, "raman_active": true, "kinetic_energy": "K 74%"}, {"frequency_cm-1": 115, "symmetry": "A1", "relative_intensity": null, "raman_active": true, "kinetic_energy": "Sn 79%, S 19%"}, {"frequency_cm-1": 116, "symmetry": "B2 (∥ c)", "relative_intensity": 3, "raman_active": true, "kinetic_energy": "K 75%"}, {"frequency_cm-1": 119, "symmetry": "B1", "relative_intensity": null, "raman_active": true, "kinetic_energy": "K 68%, S 24%"}, {"frequency_cm-1": 120, "symmetry": "E (⊥ c)", "relative_intensity": 0, "raman_active": true, "kinetic_energy": "S 57%, K 29%"}, {"frequency_cm-1": 124, "symmetry": "E (⊥ c)", "relative_intensity": 0, "raman_active": true, "kinetic_energy": "H 78%", "motion": "turns NH₄ groups"}, {"frequency_cm-1": 128, "symmetry": "B1", "relative_intensity": null, "raman_active": true, "kinetic_energy": "S 51%, Zn 30%, K 19%"}, {"frequency_cm-1": 135, "symmetry": "A2", "relative_intensity": null, "raman_active": false, "kinetic_energy": "K 41%, S 35%, Zn 23%"}, {"frequency_cm-1": 136, "symmetry": "A1", "relative_intensity": null, "raman_active": true, "kinetic_energy": "K 60%, Zn 24%"}, {"frequency_cm-1": 137, "symmetry": "E (⊥ c)", "relative_intensity": 0, "raman_active": true, "kinetic_energy": "S 63%, Zn 17%, Sn 17%"}, {"frequency_cm-1": 140, "symmetry": "E (⊥ c)", "relative_intensity": 12, "raman_active": true, "kinetic_energy": "Sn 40%, S 32%, K 16%"}, {"frequency_cm-1": 143, "symmetry": "B2 (∥ c)", "relative_intensity": 0, "raman_active": true, "kinetic_energy": "Zn 42%, Sn 23%, K 20%"}, {"frequency_cm-1": 145, "symmetry": "A2", "relative_intensity": null, "raman_active": false, "kinetic_energy": "S 82%"}, {"frequency_cm-1": 146, "symmetry": "E (⊥ c)", "relative_intensity": 9, "raman_active": true, "kinetic_energy": "K 68%, S 20%"}, {"frequency_cm-1": 155, "symmetry": "B2 (∥ c)", "relative_intensity": 14, "raman_active": true, "kinetic_energy": "S 81%"}, {"frequency_cm-1": 159, "symmetry": "E (⊥ c)", "relative_intensity": 17, "raman_active": true, "kinetic_energy": "S 59%, Zn 20%, K 15%"}, {"frequency_cm-1": 166, "symmetry": "E (⊥ c)", "relative_intensity": 16, "raman_active": true, "kinetic_energy": "S 52%, K 30%"}, {"frequency_cm-1": 168, "symmetry": "A1", "relative_intensity": null, "raman_active": true, "kinetic_energy": "Zn 67%, S 19%"}, {"frequency_cm-1": 173, "symmetry": "A1", "relative_intensity": null, "raman_active": true, "kinetic_energy": "S 84%"}, {"frequency_cm-1": 178, "symmetry": "B1", "relative_intensity": null, "raman_active": true, "kinetic_energy": "S 76%"}, {"frequency_cm-1": 264, "symmetry": "B2 (∥ c)", "relative_intensity": 30, "raman_active": true, "kinetic_energy": "S 77%, Zn 19%", "motion": "stretches Zn–S"}, {"frequency_cm-1": 274, "symmetry": "E (⊥ c)", "relative_intensity": 100, "raman_active": true, "kinetic_energy": "S 75%, Zn 19%", "motion": "stretches Zn–S"}, {"frequency_cm-1": 276, "symmetry": "A1", "relative_intensity": null, "raman_active": true, "kinetic_energy": "S 77%, Zn 23%", "motion": "stretches Zn–S"}, {"frequency_cm-1": 280, "symmetry": "E (⊥ c)", "relative_intensity": 40, "raman_active": true, "kinetic_energy": "S 78%, Zn 19%", "motion": "stretches Zn–S"}, {"frequency_cm-1": 284, "symmetry": "B2 (∥ c)", "relative_intensity": 13, "raman_active": true, "kinetic_energy": "S 79%, Zn 17%", "motion": "stretches Zn–S"}, {"frequency_cm-1": 286, "symmetry": "A2", "relative_intensity": null, "raman_active": false, "kinetic_energy": "S 75%, Zn 23%", "motion": "stretches Zn–S"}, {"frequency_cm-1": 290, "symmetry": "E (⊥ c)", "relative_intensity": 12, "raman_active": true, "kinetic_energy": "S 85%", "motion": "stretches Zn–S"}, {"frequency_cm-1": 296, "symmetry": "B1", "relative_intensity": null, "raman_active": true, "kinetic_energy": "S 77%, Zn 22%", "motion": "stretches Zn–S"}, {"frequency_cm-1": 302, "symmetry": "A1", "relative_intensity": null, "raman_active": true, "kinetic_energy": "S 91%", "motion": "stretches Sn–S"}, {"frequency_cm-1": 302, "symmetry": "E (⊥ c)", "relative_intensity": 0, "raman_active": true, "kinetic_energy": "S 80%", "motion": "stretches Sn–S"}, {"frequency_cm-1": 316, "symmetry": "A1", "relative_intensity": null, "raman_active": true, "kinetic_energy": "S 80%, Zn 18%", "motion": "stretches Zn–S"}, {"frequency_cm-1": 317, "symmetry": "B2 (∥ c)", "relative_intensity": 0, "raman_active": true, "kinetic_energy": "S 88%", "motion": "stretches Zn–S"}, {"frequency_cm-1": 317, "symmetry": "E (⊥ c)", "relative_intensity": 7, "raman_active": true, "kinetic_energy": "S 88%", "motion": "stretches Zn–S"}, {"frequency_cm-1": 327, "symmetry": "B2 (∥ c)", "relative_intensity": 0, "raman_active": true, "kinetic_energy": "S 84%", "motion": "stretches Sn–S"}, {"frequency_cm-1": 334, "symmetry": "E (⊥ c)", "relative_intensity": 63, "raman_active": true, "kinetic_energy": "S 88%", "motion": "stretches Sn–S"}, {"frequency_cm-1": 335, "symmetry": "B2 (∥ c)", "relative_intensity": 2, "raman_active": true, "kinetic_energy": "S 88%", "motion": "stretches Sn–S"}, {"frequency_cm-1": 344, "symmetry": "A1", "relative_intensity": null, "raman_active": true, "kinetic_energy": "S 94%", "motion": "stretches Sn–S"}, {"frequency_cm-1": 349, "symmetry": "A1", "relative_intensity": null, "raman_active": true, "kinetic_energy": "S 76%, Sn 24%", "motion": "stretches Sn–S"}, {"frequency_cm-1": 350, "symmetry": "E (⊥ c)", "relative_intensity": 0, "raman_active": true, "kinetic_energy": "S 74%, Sn 25%", "motion": "stretches Sn–S"}, {"frequency_cm-1": 352, "symmetry": "A2", "relative_intensity": null, "raman_active": false, "kinetic_energy": "S 75%, Sn 25%", "motion": "stretches Sn–S"}, {"frequency_cm-1": 356, "symmetry": "B2 (∥ c)", "relative_intensity": 20, "raman_active": true, "kinetic_energy": "S 84%", "motion": "stretches Sn–S"}, {"frequency_cm-1": 357, "symmetry": "B1", "relative_intensity": null, "raman_active": true, "kinetic_energy": "S 74%, Sn 25%", "motion": "stretches Sn–S"}, {"frequency_cm-1": 358, "symmetry": "E (⊥ c)", "relative_intensity": 0, "raman_active": true, "kinetic_energy": "S 87%", "motion": "stretches Sn–S"}, {"frequency_cm-1": 363, "symmetry": "A1", "relative_intensity": null, "raman_active": true, "kinetic_energy": "S 93%", "motion": "stretches Sn–S"}, {"frequency_cm-1": 379, "symmetry": "B2 (∥ c)", "relative_intensity": 18, "raman_active": true, "kinetic_energy": "S 78%, Sn 21%", "motion": "stretches Sn–S"}, {"frequency_cm-1": 382, "symmetry": "E (⊥ c)", "relative_intensity": 36, "raman_active": true, "kinetic_energy": "S 78%, Sn 22%", "motion": "stretches Sn–S"}, {"frequency_cm-1": 1437, "symmetry": "E (⊥ c)", "relative_intensity": 42, "raman_active": true, "kinetic_energy": "H 86%", "motion": "bends NH₄ groups"}, {"frequency_cm-1": 1450, "symmetry": "B2 (∥ c)", "relative_intensity": 67, "raman_active": true, "kinetic_energy": "H 85%", "motion": "bends NH₄ groups"}, {"frequency_cm-1": 1693, "symmetry": "B1", "relative_intensity": null, "raman_active": true, "kinetic_energy": "H 100%", "motion": "bends NH₄ groups"}, {"frequency_cm-1": 1700, "symmetry": "A1", "relative_intensity": null, "raman_active": true, "kinetic_energy": "H 100%", "motion": "bends NH₄ groups"}, {"frequency_cm-1": 3325, "symmetry": "A1", "relative_intensity": null, "raman_active": true, "kinetic_energy": "H 100%", "motion": "stretches N–H symmetrically"}, {"frequency_cm-1": 3423, "symmetry": "E (⊥ c)", "relative_intensity": 54, "raman_active": true, "kinetic_energy": "H 92%", "motion": "stretches N–H antisymmetrically"}, {"frequency_cm-1": 3434, "symmetry": "B2 (∥ c)", "relative_intensity": 92, "raman_active": true, "kinetic_energy": "H 92%", "motion": "stretches N–H antisymmetrically"}]}}, "structure": {"cell": {"a": 13.813, "c": 9.343}, "sites": [["K", "2a", 0, 0, 0], ["K", "8g", 0.2636, 0.2636, 0], ["Zn", "8i", 0.1386, 0, 0.3583], ["Sn", "2c", 0, 0.5, 0.25], ["Sn", "8i", 0.224, 0, 0.7285], ["N", "2d", 0, 0.5, 0.75], ["H", "8i", 0.44, 0, 0.1855], ["S", "2b", 0, 0, 0.5], ["S", "8i", 0.2825, 0, 0.4886], ["S", "8i", 0.3585, 0, 0.9022], ["S", "16j", 0.1363, 0.1428, 0.7872]], "relaxed_in": "r²SCAN+rVV10", "starting_structure": "a measured one from the Crystallography Open Database"}, "ground_state": {"method": "r²SCAN+rVV10", "program": "dft", "energy_above_hull_meV_per_atom": 17, "magnetic_order": "none"}, "notes_on_the_results": {"notes": ["The second strongest line, at 3434 cm⁻¹, is 92% as strong as the strongest, so a small error could make them change places. No line or strength counts as a value, since the structure is unstable.", "The Born charges, as means over directions and each element's atoms, are 1.17 for K, 1.76 for Zn, 2.63 for Sn, −0.68 for N, 0.58 for H and −1.63 for S. A line's dipole needn't follow from the mean Born charges, since their principal values run from 0.70 to 1.58 for K, from 1.21 to 2.04 for Zn, from 1.06 to 4.11 for Sn, from −1.06 to −0.49 for N and from −3.16 to −0.95 for S.", "An imaginary frequency means that in r²SCAN+rVV10 the crystal would distort along that vibration. Moving the atoms along the vibration at 65i cm⁻¹ would lower the space group to I-4."]}, "run_times": {"this_property": ["r²SCAN+rVV10 finite-difference Γ-point phonons with their ground state (36 atoms, 3×3×3 k-mesh): 15 min on 16 vCPUs (Intel Xeon).", "r²SCAN DFPT permittivity and Born charges with their ground state (36 atoms, 3×3×3 k-mesh, further k-points of its own for the field's response): 47 s on 16 vCPUs (AMD EPYC).", "Together these used 4.2 vCPU-hours."]}}